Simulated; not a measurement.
{"formula": "BaPbO3", "space_group": "I4/mcm", "property": "spin–orbit splittings at the band edges", "method": {"name": "r²SCAN with spin–orbit coupling", "program": "dft", "known_error": "In our tests on 11 semiconductors with no atom heavier than tellurium, r²SCAN's split-off energies were typically 5% under the measured ones (in Carrier and Wei, arXiv:cond-mat/0403409), while its gaps are usually too narrow, and its spin splittings have had only one test against measurement (Sakano et al., arXiv:1205.3005)."}, "notes": ["The bands, and so the gap, were made self-consistent with spin–orbit coupling, with no atom moved.", "The crystal has an inversion, which with time reversal keeps every level twofold, so no band's spins are split."], "caution": "The crystal's structure or ground state is in some doubt; see the notes after the results.", "structure": {"cell": {"a": 6.017, "c": 8.707}, "sites": [["Ba", "4b", 0, 0.5, 0.25], ["Pb", "4c", 0, 0, 0], ["O", "4a", 0, 0, 0.25], ["O", "8h", 0.2022, 0.7022, 0]], "relaxed_in": "r²SCAN", "starting_structure": "a calculated one from the Materials Project"}, "values": {"r²SCAN_gap_without_the_coupling_eV": 0.12, "r²SCAN_gap_with_the_coupling_eV": 0.1, "valence_top_at": "Γ", "conduction_bottom_at": "Γ", "valence_spin_splitting_meV": 0, "valence_spin_splitting_coefficient_α_eV_Å": 0, "conduction_spin_splitting_meV": 0, "conduction_spin_splitting_coefficient_α_eV_Å": 0}, "ground_state": {"method": "r²SCAN", "program": "dft", "energy_above_hull_meV_per_atom": 0, "magnetic_order": "none"}, "notes_on_the_results": {"notes": ["Without the coupling, neither edge is a threefold level that lies clear of the other bands, so no split-off energy is given.", "The remaining notes are on the crystal's structure and ground state.", "In r²SCAN, a gap as narrow as this crystal's is often half the real one, or less."]}, "run_times": {"this_property": ["r²SCAN+SOC single point with band energies (10 atoms, 5×5×5 k-mesh, with a search for the band edges over many further k-points): 9 s on 16 vCPUs (AMD EPYC)."]}}